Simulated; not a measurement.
{"formula": "Ra2SrBi2", "space_group": "Cmc2_1", "property": "relaxed structure and formation energy", "method": {"name": "r²SCAN+rVV10", "program": "dft", "known_error": "On compounds with a large volume per atom in our tests, it missed measured formation enthalpies by 0.06 eV per atom and volumes by 1.7% on average."}, "notes": ["A learned potential took the relaxation's first steps, and DFT finished it. No distortion of lower symmetry was looked for, except any that an order of spins or orbitals brings, so the crystal may be unstable against one.", "The values with spin–orbit coupling rest on a further run, with no atom moved. All the others leave it out.", "The hull is built from a list of measured and predicted phases of these elements, in the same method. Most of those were relaxed by a learned potential and then loosely by DFT, which in a few left the potential's cell as it was.", "Without spin–orbit coupling, which lowers free atoms of Tl, Pb, Bi and Po, the cohesive energy is too high.", "A label such as Ra1 counts that element's sites, in the structure's order.", "The formation energy is relative to bcc Ra, fcc Sr (ferromagnetic in r²SCAN+rVV10, unlike the real metal; the moments lower that metal by about 8 meV per Sr atom) and rhombohedral Bi.", "Nearly all the compounds of Ra from which the hull is built are copies of like elements' compounds, so a missing competing phase is likelier than usual.", "Radium has no stable isotope, so this crystal is radioactive.", "Its two gaps alone don't show whether spin–orbit coupling has inverted the bands.", "Without spin–orbit coupling, the gap in r²SCAN+rVV10 of a compound of Pb, Bi or Po can be far wider than the real one, as it is in PbTe and Bi₂Te₃.", "With spin–orbit coupling a gap in r²SCAN+rVV10 is usually too narrow, unless the bands are inverted, so it needn't be nearer the real one than the gap without."], "structure": {"cell": {"a": 5.35, "b": 20.132, "c": 8.971}, "sites": [["Ra", "4a", 0, 0.0387, 0], ["Ra", "4a", 0, 0.2011, 0.3368], ["Sr", "4a", 0, 0.4033, 0.1532], ["Bi", "4a", 0, 0.1793, 0.7492], ["Bi", "4a", 0, 0.4382, 0.7883]], "relaxed_in": "r²SCAN+rVV10", "before_relaxation": {"source": "a guess, made by putting other elements into another crystal's structure, with its cell estimated from like compounds, by learned potentials and a fit to DFT's volumes", "space_group": "Cmc2_1", "cell": {"a": 5.391, "b": 20.584, "c": 9.056}, "sites": [["Ra", "4a", 0, 0.0456, 0], ["Ra", "4a", 0, 0.2038, 0.3315], ["Sr", "4a", 0, 0.4027, 0.1437], ["Bi", "4a", 0, 0.1811, 0.7413], ["Bi", "4a", 0, 0.4439, 0.7862]]}}, "values": {"formation_energy_eV_per_atom": -1.051, "energy_above_hull_meV_per_atom": 16, "cohesive_energy_eV_per_atom": 3.13, "band_gap_eV": 0.83, "gap_is_direct": false, "least_direct_gap_eV": 0.91, "density_g_per_cm3": 6.58, "volume_Å3_per_atom": 48.31, "magnetic_order": "none", "formation_energy_with_spin_orbit_eV_per_atom": -1.042, "band_gap_with_spin_orbit_eV": 0.53, "least_direct_gap_with_spin_orbit_eV": 0.56, "dimensions_of_bonding": 3, "is_polar": true, "nearest_neighbours_Å": {"Sr–Bi": 3.27, "Ra–Bi": 3.61}, "neighbours": {"Ra1": "5 Bi (1 at 3.61, 2 at 3.75 and 2 at 3.85 Å), 4 Sr (2 at 4.06 and 2 at 4.27 Å) and 1 Ra at 4.45 Å", "Ra2": "5 Bi (2 at 3.68, 1 at 3.73 and 2 at 3.90 Å), 3 Sr (1 at 4.39 and 2 at 4.43 Å) and 1 Ra at 4.45 Å", "Sr": "4 Bi (2 at 3.27, 1 at 3.35 and 1 at 3.41 Å) and 7 Ra at 4.06 to 4.43 Å", "Bi1": "2 Sr at 3.27 Å (110° apart) and 4 Ra (1 at 3.61, 2 at 3.68 and 1 at 3.73 Å)", "Bi2": "2 Sr at 3.35 and 3.41 Å and 6 Ra (2 at 3.75, 2 at 3.85 and 2 at 3.90 Å)"}, "lowest_mixture_of_other_formulas": [{"formula": "Ra3Bi2", "space_group": "I-42d", "share_of_atoms": 0.5, "formation_energy_eV_per_atom": -1.041, "structure_is_by_analogy": true}, {"formula": "RaSr2Bi2", "space_group": "P-3m1", "share_of_atoms": 0.5, "formation_energy_eV_per_atom": -1.093, "structure_is_by_analogy": true}], "energy_above_that_mixture_meV_per_atom": 16}, "notes_on_the_results": {"notes": ["Another structure of this formula, one built by analogy with a form of SrMg₂Bi₂, in space group P-3m1, lies 58 meV per atom above the crystal.", "The relaxed crystal is itself among the listed phases, one built by analogy with a form of Ba₂SrBi₂.", "No moments survive from a start with parallel spins.", "The band gap is indirect, from the zone-boundary point k = (0, 1, 0) to Γ. The least direct gap lies at Γ. Here k is in the reciprocal axes of the conventional cell."]}, "run_times": {"relaxation_and_ground_state": ["The learned potential PET-MAD, first guess at the structure, which DFT may not use (10 atoms): 14 s on 4 vCPUs (AMD EPYC).", "r²SCAN+rVV10 single point, 2 runs (10 atoms, 24 k-points): 88 s and 3.9 min (spin-polarised) on 4 vCPUs (Intel Xeon).", "r²SCAN+rVV10 relaxation, 2 runs (10 atoms): 68 s (120 k-points, 2 steps) and 4.0 min (48 k-points, 9 steps) on 16 vCPUs (Intel Xeon).", "r²SCAN+rVV10 single point with band energies (10 atoms, 48 k-points, bands at 71 k-points): 59 s on 16 vCPUs (Intel Xeon).", "r²SCAN+rVV10 single point with band energies (10 atoms, 48 k-points, bands at 8 k-points): 3.9 min on 4 vCPUs (Intel Xeon).", "r²SCAN+rVV10+SOC single point with band energies, 2 runs (10 atoms, 24 k-points): 98 s (bands at 8 k-points) and 8.4 min (with a search for the band edges over many further k-points) on 16 vCPUs (Intel Xeon).", "Together these used 4.9 vCPU-hours."]}}